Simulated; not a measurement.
{"formula": "Ba2B2O5", "space_group": "P-1", "property": "effective masses", "method": {"name": "r²SCAN without spin–orbit coupling or phonons, as the bare bands' conductivity masses, averaged over each edge's carriers at 300 K", "program": "The DFT code and BoltzTraP2 26.3.1", "known_error": "We have no test on bands as narrow as its holes', whose masses depend strongly on the functional, and whose real carriers often hop as small polarons, while in our tests the electrons' masses of 12 semiconductors were 8% off HSE06's."}, "notes": ["A carrier's mass is the harmonic mean over directions.", "The distance to the next band is the least at one k-point, among the states within 0.1 eV of the edge.", "Coordinates of k are in the reciprocal axes of the conventional cell.", "The remaining notes are on the crystal's structure and ground state.", "The gap in r²SCAN is typically 20 to 30% too narrow, by our tests."], "values": {"electron_mass_mₑ": 0.57, "electron_masses_by_direction_mₑ": {"at 6° from the normal to the ac plane": 0.5, "at 22° from the normal to the bc plane": 0.6, "at 6° from [101]": 0.63}, "electron_density_of_states_mass_mₑ": 0.56, "effective_density_of_conduction_states_at_300_K_per_cm3": 1.1e+19, "conduction_bottom_at": "Γ", "distance_to_the_next_conduction_band_eV": 0.73, "hole_mass_mₑ": 5.2, "hole_masses_by_direction_mₑ": {"at 21° from the normal to the ac plane": 3.0, "at 10° from [011]": 4.9, "at 12° from a": 24}, "hole_density_of_states_mass_mₑ": 6.8, "effective_density_of_valence_states_at_300_K_per_cm3": 4.5e+20, "valence_top_at": "zone-boundary point k = (0, 0.5, 0)", "distance_to_the_next_valence_band_eV": 0.01}, "structure": {"cell": {"a": 4.341, "b": 6.446, "c": 10.413, "alpha": 77.23, "beta": 88.77, "gamma": 86.83}, "sites": [["Ba", "2i", 0.2163, 0.1831, 0.0754], ["Ba", "2i", 0.2611, 0.7221, 0.5905], ["B", "2i", 0.3088, 0.6259, 0.2064], ["B", "2i", 0.3343, 0.1422, 0.6822], ["O", "2i", 0.1973, 0.4285, 0.2444], ["O", "2i", 0.2271, 0.1572, 0.5583], ["O", "2i", 0.285, 0.9764, 0.7841], ["O", "2i", 0.2873, 0.7509, 0.0836], ["O", "2i", 0.4715, 0.6894, 0.3088]], "relaxed_in": "r²SCAN", "starting_structure": "a calculated one from the Materials Project"}, "ground_state": {"method": "r²SCAN", "program": "dft", "energy_above_hull_meV_per_atom": 9, "magnetic_order": "none"}, "run_times": {"this_property": ["r²SCAN single point with band energies, 5 runs (18 atoms, 36 k-points): from 11 s (bands at 100 k-points) to 22 s (bands at 302 k-points) on 16 vCPUs (AMD EPYC), summing to 77 s.", "BoltzTraP2, band interpolation and Boltzmann transport (18 atoms, 5 bands, 628 irreducible k-points): 6 s on 4 vCPUs (AMD EPYC).", "Together these used 21 vCPU-minutes."]}}